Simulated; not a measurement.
{"formula": "Cr4GeTe8", "space_group": "F-43m", "property": "plasma frequency and Fermi velocity", "method": {"name": "r²SCAN+rVV10", "program": "The DFT code and BoltzTraP2 26.3.1", "known_error": "In our tests on 28 metals, its plasma frequencies missed the measured ones by 13% in the median and were mostly too high, most of all in the magnets Fe and FeSn, at 1.7 and 2.6 times the measured."}, "notes": ["BoltzTraP2 interpolated the bands from 102 irreducible k-points. The sums over the Fermi surface are at 300 K, without spin–orbit coupling. The plasma frequency is Drude's, unscreened. All electrons are taken to have one mean free path λ, which isn't calculated. Correlations that make electrons heavier are left out.", "These are the figures of the magnetic order that is given, and can change much with that order.", "The remaining notes are on the crystal's structure and ground state.", "r²SCAN+rVV10 can give a metal moments that are too large, or that the real one lacks, and can choose the wrong order."], "values": {"plasma_frequency_eV": 1.72, "rms_fermi_velocity_1e5_m_per_s": 3.43, "resistivity_times_mean_free_path_1e-16_ohm_m2": 67.6, "spin_polarisation_of_current_percent": -48}, "structure": {"cell": {"a": 11.289}, "sites": [["Cr", "16e", 0.3823, 0.3823, 0.3823], ["Ge", "4a", 0, 0, 0], ["Te", "16e", 0.1371, 0.1371, 0.1371], ["Te", "16e", 0.6199, 0.6199, 0.6199]], "relaxed_in": "r²SCAN+rVV10", "starting_structure": "a calculated one, made by putting other elements into a structure from the Materials Project or the Crystallography Open Database and relaxing it with the learned potential PET-OMat"}, "ground_state": {"method": "r²SCAN+rVV10", "program": "dft", "energy_above_hull_meV_per_atom": 39, "magnetic_order": "ferromagnetic"}, "notes_on_the_results": {"notes": ["The mean plasma frequency is 0.88 eV for the majority spin and 1.48 eV for the minority spin, which add in squares. In these sums the two spins have 0.20 and 0.07 states per eV and atom, with root-mean-square velocities of 2.03 and 5.86 × 10⁵ m/s. With one relaxation time, the current's spin polarisation is 48%, in favour of the minority spin.", "The remaining notes are on the crystal's structure and ground state.", "The crystal's relaxation began in space group Imm2 with 13 atoms in the primitive cell, and ended within 0.03 Å of the higher symmetry of space group F-43m.", "Spin–orbit coupling takes the ground state's density of states at the Fermi level from 0.27 to 0.20 per eV per atom."]}, "run_times": {"this_property": ["r²SCAN+rVV10 single point with band energies, 3 runs (13 atoms, 384 k-points, spin-polarised): from 56 s (bands at 38 k-points) to 2.1 min (bands at 320 k-points) on 16 vCPUs (AMD EPYC), summing to 4.4 min.", "BoltzTraP2, band interpolation and Boltzmann transport, 2 runs (13 atoms, 9 bands): 3 s (38 irreducible k-points) and 3 s (102 irreducible k-points) on 4 vCPUs (Intel Xeon).", "Together these used 71 vCPU-minutes."]}}